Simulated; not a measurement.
{"material": "amorphous Ge₄₈Te₅₂", "nominal_atomic_percent": {"Ge": 48.0, "Te": 52.0}, "how_its_cells_were_made": "A learned potential (a NEP) cooled 6 melts of about 100 atoms (starting temperature 1200 K) at 0.7 to 2.1 K/ps, under 0.3 GPa, and another, PET-MAD, annealed them. VASP, in r²SCAN+rVV10 without spin, then relaxed each glass's atoms and volume at 0 K. The melts were cooled under a load, which was chosen to bring six trial glasses near their measured densities. So fast a quench leaves more disorder than a real glass has, and the composition may really crystallise or unmix.", "cell": "Number 1 of 6. One cell's values scatter about the glass's.", "atoms_in_the_cell": {"Ge": 48, "Te": 52}, "structure": {"method": "A learned potential's quench, last relaxed in r²SCAN+rVV10 by our DFT code.", "cubic_cell_side_angstrom": 14.63, "positions_angstrom": {"Ge": [[3.37, 9.56, 8.1], [8.75, 13.61, 8.01], [6.3, 7.96, 10.3], [11.1, 7.42, 9.27], [9.13, 5.87, 5.42], [6.07, 8.34, 3.43], [9.68, 5.72, 12.84], [8.12, 3.84, 1.52], [13.25, 5.2, 4.42], [7.29, 13.43, 0.66], [13.01, 3.24, 8.16], [6.05, 6.24, 13.48], [8.6, 11.14, 11.06], [2.44, 2.42, 9.29], [1.55, 13.38, 2.91], [11.1, 14.22, 0.4], [2.2, 7.59, 4.88], [4.66, 8.2, 1.21], [0.2, 13.38, 10.37], [10.24, 12.15, 4.1], [14.57, 2.97, 3.77], [11.93, 1.12, 9.26], [4.21, 4.77, 14.29], [6.51, 10.72, 3.04], [0.78, 6.86, 0.76], [3.76, 0.54, 5.42], [4.69, 12.08, 10.62], [11.85, 4.04, 1.37], [2.38, 0.15, 10.34], [3.44, 2.7, 6.94], [4.86, 12.67, 13.11], [7.96, 9.56, 6.26], [12.8, 12.85, 1.61], [12.1, 8.91, 12.23], [2.24, 3.92, 12.98], [14.23, 10.96, 5.07], [12.75, 1.37, 14.31], [12.75, 14.32, 7.3], [8.8, 4.2, 8.91], [13.64, 5.21, 12.79], [5.69, 1.89, 12.2], [0.12, 12.3, 12.73], [12.67, 11.04, 13.37], [5.39, 6.08, 6.99], [7.18, 2.89, 5.8], [4.34, 11.8, 2.78], [10.23, 9.53, 7.6], [0.76, 6.21, 8.06]], "Te": [[13.66, 13.52, 3.97], [14.42, 7.43, 3.63], [12.73, 5.71, 7.06], [12.94, 10.31, 1.23], [5.78, 2.73, 0.28], [2.07, 10.55, 13.21], [7.88, 6.48, 0.7], [7.95, 10.92, 0.93], [12.28, 7.14, 14.14], [14.26, 12.18, 7.48], [5.29, 8.85, 5.91], [10.48, 14.21, 5.94], [11.09, 4.8, 10.45], [3.06, 12.27, 5.01], [2.08, 4.94, 5.98], [5.39, 8.65, 12.77], [4.48, 14.05, 8.93], [8.67, 8.33, 3.96], [2.66, 10.01, 1.77], [5.84, 3.23, 8.04], [10.53, 12.49, 13.12], [2.35, 10.84, 10.32], [6.85, 4.99, 4.28], [9.56, 8.54, 11.43], [10.94, 5.77, 3.08], [7.26, 13.97, 12.73], [9.73, 3.19, 6.46], [9.05, 0.27, 1.92], [4.84, 14.07, 1.56], [14.49, 4.26, 0.7], [3.36, 0.39, 12.8], [12.26, 1.82, 2.7], [13.48, 8.54, 10.12], [13.36, 0.87, 11.41], [6.46, 10.57, 9.29], [7.64, 12.01, 5.08], [10.46, 11.75, 9.13], [0.36, 3.95, 9.79], [6.21, 1.01, 4.29], [3.98, 3.85, 10.92], [1.0, 8.97, 6.93], [3.86, 7.13, 9.18], [8.01, 6.7, 7.88], [7.32, 4.86, 11.62], [2.37, 1.31, 3.22], [0.14, 14.05, 0.14], [1.41, 6.48, 12.56], [9.43, 0.93, 9.8], [14.32, 1.71, 6.35], [3.26, 5.93, 1.87], [10.15, 3.28, 14.1], [11.53, 10.0, 5.3]]}}, "density": {"method": "The volume that VASP's r²SCAN+rVV10 gave after the learned potential's quench.", "known_error": "It was about 4% under the measured density in 32 chalcogenide glasses and films.", "g_per_cm3": 5.37}, "thermal_conductivity": {"method": "Calculated by the harmonic theory of Allen and Feldman, in r²SCAN+rVV10 without spin, by our plane-wave PAW DFT code. That relaxed the cell's atoms again at its volume, to 0.003 eV/Å, and found its force constants by perturbation theory, at 300 eV and Γ. They were interpolated to 4×4×4 wavevectors, with the long-ranged forces of the Born charges. A mode's diffusivity sums its couplings to the others by the heat flux, and we gave that sum's delta function a Gaussian's standard deviation of 0.32 meV, which is four spacings of the lower half of the modes. The modes have Bose–Einstein statistics, and the structure is frozen at every temperature. Anharmonicity, the long free paths of sound waves, any electrons' heat and a film's interfaces are left out.", "known_error": "It usually reads low, and it failed its check on changes. For about 35 chalcogenide glasses and films at room temperature, it gave a median of about 0.75 of the measured value, and 0.6 to 1.15 for eight in ten. Most bulk selenides read about 0.7, as did Ge₂Sb₂Te₅, the best-measured film, while one laboratory's films and two Te-rich glasses mostly read high. It followed the changes among bulk Ge–Ga–Se glasses, but among like tellurides it did worse than assuming none. Other temperatures are unchecked, and many such glasses soften or crystallise below 600 K.", "at_300_k_w_per_m_k": 0.155, "along_x_y_and_z_at_300_k_w_per_m_k": [0.153, 0.158, 0.154], "by_temperature_w_per_m_k": {"100 K": 0.144, "150 K": 0.15, "200 K": 0.153, "250 K": 0.155, "300 K": 0.155, "400 K": 0.156, "500 K": 0.156, "600 K": 0.157}}, "dielectric_response": {"method": "Perturbation theory in r²SCAN+rVV10 by our DFT code, on one shifted k-point, with the ions' part from the harmonic modes at Γ. One soft mode can dominate that part in a cell.", "known_error": "These weren't checked against measurements, and defect levels in a quenched cell's gap can inflate them. In 99 chalcogenide cells the electronic constant was a median 6% above that of a method in VASP, and the static one 9%. In this cell, the program warned that the k-points may be too few for this response.", "electronic_dielectric_constant": 19.9, "static_dielectric_constant": 34.5, "mean_born_charges_e": {"Ge": 2.16, "Te": -1.99}}, "notes_on_the_results": {"remarks": ["3 of the 6 melts showed Bragg peaks at first, and ended amorphous only when cooled again, faster."]}, "run_times": ["r²SCAN+rVV10 relaxation, perturbation theory with a field and Allen–Feldman sums in our DFT code (100 atoms): 1,021 s on 16 vCPUs (AMD EPYC)."]}